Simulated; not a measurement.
{"formula": "Re2O3Cl7", "space_group": "P2_1/c", "property": "orbital make-up of the electronic states", "method": {"name": "r²SCAN+rVV10, with Löwdin's projections of the states", "program": "our DFT code", "known_error": "In our tests on 61 crystals, our DFT code and VASP agreed within 0.05 eV on a centre and 1 point on a share nine times in ten, but another choice of orbitals often changes a share by 10 to 60% of itself, and typically moves a centre by 0.1 eV, or by 0.3 for an early metal's d and 0.7 for a metal's p."}, "notes": ["Our DFT code projects the states on free atoms' orbitals, made orthogonal by Löwdin's method, and our own script averages over energy, so counts and shares are approximate.", "A shell's centre is the mean energy of the middle 80% of its filled states, over all its element's atoms, and its marks are the means around their 10% and 90% points. Its count includes its share of the bonds, so a formally empty shell has one too.", "What a shell has below the lowest energy that is counted, as in the 2s bands of N, O and F, is left out, so its count can be short.", "Energies are from the valence-band top, and states are counted down to −12 eV. A shell may have gaps between its marks, so its centre is a mean and needn't be a level. Weight in a distant band can pull a mark far out, and the centre too.", "The shares of the highest filled and the lowest empty state are means over any states that are degenerate with them. Those within 0.3 eV can differ, since a flatter band nearby can outweigh that state.", "The rest of the states lies in shells that aren't named, such as most elements' outer s, or in no orbital, as between the atoms. Most metals' empty p shells aren't projected on, so their neighbours' counts and shares take in part of that weight.", "These states are calculated without spin–orbit coupling, which would split Re 5d.", "The remaining notes are on the crystal's structure and ground state.", "r²SCAN+rVV10 can choose the wrong magnetic order, or give one to a crystal that really has none."], "caution": "The crystal's structure or ground state is in some doubt; see the notes after the results.", "values": {"filled_shells": {"Re 5d": {"electrons_per_atom": 4.3, "centre_eV": -5.62, "lower_mark_eV": -7.0, "upper_mark_eV": -2.7}, "O 2p": {"electrons_per_atom": 4.4, "centre_eV": -5.02, "lower_mark_eV": -7.1, "upper_mark_eV": -2.4}, "Cl 3p": {"electrons_per_atom": 5.3, "centre_eV": -2.73, "lower_mark_eV": -5.3, "upper_mark_eV": -1.3}}, "shares_within_0.3_eV_of_the_valence_band_top_percent": {"Cl 3p": 51, "Re 5d": 47, "O 2p": 1, "the rest": 1}, "shares_within_0.3_eV_of_the_conduction_band_bottom_percent": {"Re 5d": 49, "Cl 3p": 27, "O 2p": 22, "the rest": 2}, "shares_of_the_highest_filled_state_percent": {"Cl 3p": 52, "Re 5d": 45, "O 2p": 1, "the rest": 1}, "shares_of_the_lowest_empty_state_percent": {"Re 5d": 50, "Cl 3p": 25, "O 2p": 23, "the rest": 2}}, "structure": {"cell": {"a": 6.176, "b": 10.707, "c": 16.671, "beta": 105.79}, "sites": [["Re", "4e", 0.0229, 0.0877, 0.1934], ["Re", "4e", 0.1713, 0.1624, 0.5354], ["O", "4e", 0.0291, 0.0231, 0.7451], ["O", "4e", 0.0992, 0.2383, 0.1047], ["O", "4e", 0.3903, 0.23, 0.5115], ["Cl", "4e", 0.1016, 0.7318, 0.0747], ["Cl", "4e", 0.177, 0.5211, 0.945], ["Cl", "4e", 0.2025, 0.5258, 0.4336], ["Cl", "4e", 0.2486, 0.7297, 0.3], ["Cl", "4e", 0.2755, 0.2117, 0.2866], ["Cl", "4e", 0.3237, 0.5011, 0.6586], ["Cl", "4e", 0.3658, 0.0335, 0.6369]], "relaxed_in": "r²SCAN+rVV10", "starting_structure": "a calculated one from the Materials Project"}, "ground_state": {"method": "r²SCAN+rVV10", "program": "our DFT code", "energy_above_hull_meV_per_atom": 0, "magnetic_order": "antiferromagnetic"}, "notes_on_the_results": {"notes": ["The remaining notes are on the crystal's structure and ground state.", "Where a spin is spread over several atoms, as here, the gap in r²SCAN+rVV10 was typically about half of HSE06's in our tests."]}, "run_times": {"this_property": ["Our DFT code, r²SCAN+rVV10 single point with density of states (48 atoms, 45 k-points, 216-point k-mesh for the density of states, spin-polarised): 21 min on 16 vCPUs (Intel Xeon)."]}}